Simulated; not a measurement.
{"formula": "Ba5Y8Mn4O21", "space_group": "I4/m", "property": "band gap", "method": {"name": "HSE06, without phonons or spin–orbit coupling", "program": "dft", "known_error": "In our tests on eight chalcogenides of divalent manganese, HSE06 missed the measured gap by 0.3 eV on average, and was about 1 eV too narrow in the one oxide."}, "notes": ["Whether the gap is direct is judged in the zone of the magnetic cell, which is twice as large as the crystal's primitive cell and folds its bands.", "Excitations within a partly filled d shell can absorb light far below this gap.", "The remaining notes are on the crystal's structure and ground state.", "r²SCAN+U can choose the wrong magnetic order, or give one to a crystal that really has none."], "caution": "The crystal's structure or ground state is in some doubt; see the notes after the results.", "values": {"band_gap_eV": 3.32, "gap_type": "direct", "least_direct_gap_eV": 3.32, "sizes_of_the_largest_moments_within_atomic_spheres_μB": {"Mn": 3.98}}, "structure": {"cell": {"a": 13.876, "c": 5.751}, "sites": [["Ba", "2a", 0, 0, 0], ["Ba", "8h", 0.139, 0.4657, 0], ["Y", "8h", 0.1696, 0.7519, 0], ["Y", "8h", 0.3582, 0.5889, 0], ["Mn", "8h", 0.0402, 0.2492, 0], ["O", "2b", 0, 0, 0.5], ["O", "8h", 0.038, 0.6269, 0], ["O", "16i", 0.0485, 0.8222, 0.2511], ["O", "16i", 0.1489, 0.2574, 0.2507]], "relaxed_in": "r²SCAN+U (U = 1.7 eV on Mn)", "starting_structure": "a calculated one from the Materials Project"}, "ground_state": {"method": "r²SCAN+U", "program": "dft", "energy_above_hull_meV_per_atom": 0, "band_gap_eV": 2.39, "magnetic_order": "antiferromagnetic"}, "notes_on_the_results": {"notes": ["The remaining notes are on the crystal's structure and ground state.", "In rougher runs, whose k-points may differ, another magnetic order has nearly the lowest one's energy, and a gap in r²SCAN+U that is about 0.3 eV narrower."]}, "run_times": {"this_property": ["HSE06 single point with band energies (76 atoms, 6 k-points, bands at 3 k-points, spin-polarised): 4.6 min on 32 vCPUs (AMD EPYC)."]}}